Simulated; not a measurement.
{"formula": "Ba4CuIr2O9", "space_group": "P1", "property": "Mössbauer parameters", "of": {"nucleus": "193Ir"}, "method": {"name": "r²SCAN", "program": "dft", "known_error": "These runs use the DFT code's usual PAW data, as the ground state did."}, "notes": ["The hyperfine field rests on the calculated magnetic order, leaves out its orbital and dipolar parts, which can be as large, and isn't given as a value. It has hardly been tested at this nucleus, and may be several times off.", "Spin–orbit coupling is left out, which can move the gradients at and beside Ir. In our tests it moved some heavy elements' by next to nothing, and Bi's in Bi₂Se₃ by over half.", "The gradients are those of the magnetic state, whose order, uneven filling of the orbitals or slight distortion can give a site a gradient or an asymmetry that the structure's symmetry forbids.", "The remaining notes are on the crystal's structure and ground state.", "In our tests on ten oxides and oxychlorides of divalent Cu, the gap in r²SCAN with a U missed measured ones by 0.4 eV on average, and was from 1.0 too narrow to 0.4 too wide.", "r²SCAN+U can choose the wrong magnetic order, or give one to a crystal that really has none.", "Where Cu is beyond divalent, the gap and the moments can be false: r²SCAN with a U gave both to LaCuO₃, whose films are paramagnetic metals (Wang et al., arXiv:2504.07369, 2025)."], "caution": "The crystal's structure or ground state is in some doubt; see the notes after the results.", "values": {"sites": {"Ir1": {"isomer_shift_mm_per_s": -0.67, "quadrupole_splitting_mm_per_s": 6.5, "Vzz_1e21_V_per_m2": 41.9, "asymmetry": 0.21, "Vzz_axis": "at 53° to its shortest bond (to O)", "contact_hyperfine_field_T": null}, "Ir2": {"isomer_shift_mm_per_s": -0.72, "quadrupole_splitting_mm_per_s": 6.53, "Vzz_1e21_V_per_m2": 42.2, "asymmetry": 0.13, "Vzz_axis": "at 53° to its shortest bond (to O)", "contact_hyperfine_field_T": null}, "Ir3": {"isomer_shift_mm_per_s": -0.78, "quadrupole_splitting_mm_per_s": 6.03, "Vzz_1e21_V_per_m2": 38.9, "asymmetry": 0.17, "Vzz_axis": "along a", "contact_hyperfine_field_T": null}, "Ir4": {"isomer_shift_mm_per_s": -0.79, "quadrupole_splitting_mm_per_s": 5.97, "Vzz_1e21_V_per_m2": 38.7, "asymmetry": 0.09, "Vzz_axis": "along a", "contact_hyperfine_field_T": null}, "Ir5": {"isomer_shift_mm_per_s": -0.72, "quadrupole_splitting_mm_per_s": 6.5, "Vzz_1e21_V_per_m2": 42.1, "asymmetry": 0.09, "Vzz_axis": "along a", "contact_hyperfine_field_T": null}, "Ir6": {"isomer_shift_mm_per_s": -0.68, "quadrupole_splitting_mm_per_s": 6.5, "Vzz_1e21_V_per_m2": 42.0, "asymmetry": 0.18, "Vzz_axis": "at 53° to its shortest bond (to O)", "contact_hyperfine_field_T": null}}, "mean_isomer_shift_mm_per_s": -0.73}, "structure": {"cell": {"a": 8.138, "b": 10.196, "c": 10.22, "alpha": 60.27, "beta": 89.84, "gamma": 90}, "sites": [["Ba", "1a", 0, 0, 0], ["Ba", "1a", 0.0007, 0.6526, 0.6798], ["Ba", "1a", 0.2467, 0.3001, 0.0134], ["Ba", "1a", 0.2537, 0.0086, 0.659], ["Ba", "1a", 0.2529, 0.6572, 0.3652], ["Ba", "1a", 0.4947, 0.6804, 0.6824], ["Ba", "1a", 0.4992, 0.9682, 0.0308], ["Ba", "1a", 0.504, 0.3178, 0.3292], ["Ba", "1a", 0.7467, 0.6323, 0.3394], ["Ba", "1a", 0.7498, 0.3377, 0.9995], ["Ba", "1a", 0.7493, 0.9942, 0.6964], ["Ba", "1a", 0.9988, 0.3202, 0.3488], ["Cu", "1a", 0.26, 0.6029, 0.0636], ["Cu", "1a", 0.5003, 0.3253, 0.7324], ["Cu", "1a", 0.7404, 0.9331, 0.3992], ["Ir", "1a", 0.0863, 0.9926, 0.3374], ["Ir", "1a", 0.1536, 0.3285, 0.6683], ["Ir", "1a", 0.3943, 0.9911, 0.3383], ["Ir", "1a", 0.6058, 0.6625, 0.0058], ["Ir", "1a", 0.8464, 0.3271, 0.6707], ["Ir", "1a", 0.9139, 0.6662, 1.0019], ["O", "1a", 0.0014, 0.1708, 0.668], ["O", "1a", 0.0403, 0.8322, 0.8459], ["O", "1a", 0.0726, 0.6569, 0.1549], ["O", "1a", 0.0751, 0.5243, 0.9935], ["O", "1a", 0.2389, 0.8331, 0.5115], ["O", "1a", 0.2421, 0.1562, 0.3287], ["O", "1a", 0.2407, 0.9787, 0.184], ["O", "1a", 0.2843, 0.3322, 0.5042], ["O", "1a", 0.313, 0.4728, 0.6791], ["O", "1a", 0.3119, 0.1766, 0.8185], ["O", "1a", 0.4466, 0.5156, 1.0002], ["O", "1a", 0.4491, 0.6463, 0.166], ["O", "1a", 0.4696, 0.8287, 0.8534], ["O", "1a", 0.5291, 0.145, 0.1727], ["O", "1a", 0.552, 0.8315, 0.3545], ["O", "1a", 0.5525, -0.0018, 0.4848], ["O", "1a", 0.6857, 0.4754, 0.6725], ["O", "1a", 0.6896, 0.1798, 0.8278], ["O", "1a", 0.715, 0.3183, 0.5136], ["O", "1a", 0.758, 0.6724, 0.8396], ["O", "1a", 0.7589, 0.8178, 0.018], ["O", "1a", 0.7609, 0.4914, 0.1618], ["O", "1a", 0.9258, -0.0001, 0.4801], ["O", "1a", 0.927, 0.8387, 0.3482], ["O", "1a", 0.9598, 0.1486, 0.1722], ["O", "1a", 0.9993, 0.3314, 0.8314], ["O", "1a", 0.9987, 0.4864, 0.5123]], "relaxed_in": "r²SCAN+U (U = 3 eV on Cu)", "starting_structure": "a guess, made by putting other elements into another crystal's structure, and relaxing or resizing it with learned potentials"}, "ground_state": {"method": "r²SCAN+U", "program": "dft", "energy_above_hull_meV_per_atom": 0, "magnetic_order": "ferromagnetic", "kind_of_order_is_decided_in_this_method": false}, "notes_on_the_results": {"notes": ["The parameters are for atoms at rest. Velocities are for the γ ray of 73 keV. They are calculated without the U, on the structure and in the magnetic order that r²SCAN+U gave. The splitting has the sign of eQVzz, for the ground level's tabulated quadrupole moment Q of +751 mb (Stone, IAEA, INDC(NDS)-0833, 2021). A site's number counts its element's sites in the structure's order.", "At Ir1 the calculation gives a contact hyperfine field of −4.4 T, counted as positive along the crystal's net spin moment.", "At Ir2 the calculation gives a contact hyperfine field of −3.7 T, counted as positive along the crystal's net spin moment.", "At Ir3 the calculation gives a contact hyperfine field of −3.6 T, counted as positive along the crystal's net spin moment.", "At Ir4 the calculation gives a contact hyperfine field of −3.8 T, counted as positive along the crystal's net spin moment.", "At Ir5 the calculation gives a contact hyperfine field of −4.0 T, counted as positive along the crystal's net spin moment.", "At Ir6 the calculation gives a contact hyperfine field of −4.2 T, counted as positive along the crystal's net spin moment.", "By Löwdin's projections in the DFT code, Ir2's d orbitals hold 7.06 electrons, and dxy + dx²−y² − (dxz + dyz)/2 − dz² is +0.60, with z along the axis of Vzz; Ir5's d orbitals hold 7.06 electrons, and dxy + dx²−y² − (dxz + dyz)/2 − dz² is +0.60, with z along the axis of Vzz; Ir6's d orbitals hold 7.05 electrons, and dxy + dx²−y² − (dxz + dyz)/2 − dz² is +0.61, with z along the axis of Vzz. These counts move charge from anions to cations, so they compare only between sites with like neighbours, and to about 0.03 electron. A positive imbalance makes Vzz more positive, but uneven p orbitals, which aren't counted, often outweigh it.", "The isomer shift is against Ir metal, from the density at the nucleus by a straight line that is fitted to the measured shifts of 7 sites. So few sites make the known error itself unsure, and five of them are complex ions, which we calculated in salts of our own choice.", "The remaining notes are on the crystal's structure and ground state.", "The magnetic order is undecided, since the lowest states are too close to rank with confidence.", "The electrons with a U may settle in several states, and this is the lowest that a search found in this cell.", "The ground state's band edges weren't searched for again with spin–orbit coupling, so its gap with that may be too wide."]}, "run_times": {"this_property": ["r²SCAN single point with electric field gradients (48 atoms, 64 k-points, spin-polarised): 5.3 min on 16 vCPUs (Intel Xeon).", "r²SCAN single point, 3 runs (48 atoms, spin-polarised): from 2.1 min (18 k-points) to 7.7 min (64 k-points) on 16 vCPUs (AMD EPYC), summing to 16 min.", "Together these used 5.7 vCPU-hours."]}}